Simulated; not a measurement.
{"formula": "ZrTaCo2", "space_group": "Amm2", "property": "magnetocrystalline anisotropy and orbital moments", "method": {"name": "r²SCAN with spin–orbit coupling, in the projected form, by second variation, summed by tetrahedra", "program": "dft", "known_error": "On 20 ferromagnetic metals in our tests, given their measured structures and orders, it had the measured easy direction for 16 and the anisotropy constant within a factor of two for 10, but another order can reverse its sign. r²SCAN has no unique form for spins that can tilt. On 60 random magnets with small cells, in the DFT code but with smearing, older PAW data and coarser k-meshes, the spin–orbit part in its multicollinear form, which we trust less, differed from the projected form's by a median of 21%, and had the other sign for 6. In the projected form, second variation came within 10% of self-consistent runs for 56 of the 58 of those that had both."}, "notes": ["With so heavy an element, second variation can be a third off a self-consistent result.", "The anisotropy is for 0 K, and includes the dipolar energy. We haven't tested the orbital moments against measurements.", "The remaining notes are on the crystal's structure and ground state.", "r²SCAN puts the magnetic metals Cr, Fe and Co too low in energy beside many of their compounds, so one that has been made can seem unstable, most of all where that element is among its competing phases.", "r²SCAN can give a metal moments that are too large, or that the real one lacks, and can choose the wrong order."], "structure": {"cell": {"a": 4.054, "b": 3.069, "c": 9.709}, "sites": [["Zr", "2a", 0, 0, 0], ["Ta", "2b", 0.5, 0, 0.2797], ["Co", "2a", 0, 0, 0.733], ["Co", "2b", 0.5, 0, 0.557]], "relaxed_in": "r²SCAN", "starting_structure": "a calculated one from the Alexandria database"}, "values": {"anisotropy_constant_MJ_per_m3": 0.91, "anisotropy_energy_meV_per_magnetic_atom": 0.17, "easy_axis": "a", "hard_axis": "c", "direction_is_clear_of_the_k_point_error": true, "orbital_moments_μB": {"spins along a": {"Zr": 0.011, "Ta": -0.009, "Co1": 0.027, "Co2": 0.069}, "spins along b": {"Zr": -0.001, "Ta": -0.002, "Co1": 0.038, "Co2": 0.044}}}, "ground_state": {"method": "r²SCAN", "program": "dft", "energy_above_hull_meV_per_atom": 101, "magnetic_order": "ferrimagnetic"}, "notes_on_the_results": {"notes": ["In the calculated order, spins are opposed in all of the Co1–Co2 pairs at 2.65 Å and in none of the Co1–Co1 pairs at 3.07 Å. An element's sites are numbered as they come in the structure. The real crystal's pattern can be another.", "Spin–orbit coupling is added to the collinear state by second variation. In r²SCAN the spin moments within atomic spheres are Zr −0.06, Ta 0.11, Co1 −0.85, Co2 0.86 μB.", "The easiest direction is a. Spins along b cost 0.172 meV per magnetic atom more, and along c, the hardest, 0.837. The barrier between the first two is K = 0.91 MJ/m³, to within about 0.12 from the k-points and how they are summed.", "In meV per magnetic atom, the energy along b less that along a is made of +0.164 from spin–orbit coupling in second variation with smearing, +0.014 from removing the smearing and −0.006 from the dipolar fields between the atoms (without a sample's shape). Half the change in each element's spin–orbit energy is Zr −0.005, Ta +0.257, Co −0.046. That splits what two elements cause together equally between them, and would add up to the first part if second order were exact.", "Orbital moments are means over a site's atoms, projected on orthogonalised (Löwdin) atomic orbitals, in second variation, and positive where parallel to the atom's spin.", "The dipolar part is summed over the spin density of the run without spin–orbit coupling. It leaves out each atom's field on itself, taking an atom to be all the points that lie nearest to it. With touching spheres as the atoms, it would be −0.005 meV per magnetic atom, in place of −0.006.", "In its projected form, r²SCAN sees the spin density only along the direction that is being tested, so a tilt of the spins away from that direction has no exchange field.", "The finest k-mesh has 15,552 points. The directions' energies are summed on it by tetrahedra, which have no smearing but converge more slowly with the k-mesh. The density, the spin and orbital moments and the elements' shares have a Gaussian smearing of 0.1 eV. The PAW data and the cutoff, of 561 eV, are the defaults of the DFT code.", "The remaining notes are on the crystal's structure and ground state.", "Another structure of this formula, one from Alexandria in space group P2_1/m, lies 16 meV per atom below the crystal."]}, "run_times": {"this_property": ["r²SCAN single point (4 atoms, 576 k-points, spin-polarised): 40 s on 4 vCPUs (Intel Xeon).", "NumPy and SciPy, dipolar sum over the spin density: 2 s on 4 vCPUs (Intel Xeon).", "r²SCAN single point with force-theorem magnetic anisotropy, continued from the converged state, 2 runs (4 atoms, 576 k-points, spin-polarised): 4.6 min (4,608-point k-mesh for the non-self-consistent bands) and 8.8 min (15,552-point k-mesh for the non-self-consistent bands) on 4 vCPUs (Intel Xeon).", "Together these used 56 vCPU-minutes."]}}